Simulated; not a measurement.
{"formula": "Tl2ReO2F4", "space_group": "C2/m", "property": "magnetic ground state among collinear orders", "method": {"name": "r²SCAN+rVV10", "program": "dft", "known_error": "On insulators without a U in our tests, it told rightly whether a magnet has a net moment or is an antiferromagnet in 124 of 135, missed measured ordered moments by 0.4 μB on average, and gave an order to 9 of 22 that really have none. Its competing phases and elements may have used any of our builds. Put on one zero, their energies agreed within 0.13 meV per atom in nine of ten, but about one magnetic run in fifty ended in another state."}, "notes": ["The moments are spins alone, and a site's is that within a sphere whose radius is about 0.4 of its atom's shortest bond. That holds only a third to three quarters of a 4d or 5d ion's spin.", "The values with spin–orbit coupling rest on a further run, with no atom moved and the spins started along c. All the others leave it out.", "Without a U, the gap in r²SCAN+rVV10 of a compound with moments on an open d shell can be several times too narrow.", "With spin–orbit coupling a gap in r²SCAN+rVV10 is usually too narrow, so it needn't be nearer the real one than the gap without.", "The magnetic orders were compared without spin–orbit coupling, which is strong on Re, and can change which is lowest."], "caution": "Some of these results are doubtful; see the notes after them.", "structure": {"cell": {"a": 10.273, "b": 5.914, "c": 4.706, "beta": 92.17}, "sites": [["Tl", "4i", 0.3264, 0, 0.689], ["Re", "2a", 0, 0, 0], ["O", "4i", 0.145, 0, 0.217], ["F", "8j", 0.0736, 0.2398, 0.7721]], "relaxed_in": "r²SCAN+rVV10", "starting_structure": "a calculated one, made by putting other elements into a structure from the Materials Project or the Crystallography Open Database and relaxing it with the learned potential PET-OMat"}, "values": {"magnetic_order": "antiferromagnetic", "kind_of_order_is_decided_in_this_method": true, "net_moment_μB_per_formula_unit": 0.0, "site_moments_μB": {"Re": [0.43, -0.43], "O": [0.04, -0.04], "F": [0.05, -0.05]}, "with_spin_orbit": {"sizes_of_spin_moments_μB": {"Re": 0.42}}, "without_it_on_the_same_k_points": {"sizes_of_spin_moments_μB": {"Re": 0.43}}, "list_of_orders": [{"order": "the ground state's order (spins opposed in none of the Re–Re pairs at 4.71 Å, 2/3 at 5.92 Å and half at 7.45 Å)", "energy_meV_per_magnetic_atom": -0.7}, {"order": "spins opposed in all of the Re–Re pairs at 4.71 Å, 2/3 at 5.92 Å and half at 7.45 Å", "energy_meV_per_magnetic_atom": -0.5}, {"order": "spins opposed in none of the Re–Re pairs at 4.71 Å, 2/3 at 5.92 Å and all at 7.45 Å", "energy_meV_per_magnetic_atom": -0.1}, {"order": "parallel spins", "energy_meV_per_magnetic_atom": 0}]}, "ground_state": {"method": "r²SCAN+rVV10", "program": "dft", "energy_above_hull_meV_per_atom": 28}, "notes_on_the_results": {"notes": ["By their coarse meshes of k-points, the list's energies can be several meV off.", "The lowest orders that were compared lie within 1 meV per magnetic atom of each other, so in this method the crystal would order only below about 10 K, if at all, unless other pairs of spins couple more strongly.", "The crystal's strongest bonds, judged by their lengths, formed layers before its relaxation, and now form a three-dimensional network.", "Spins are parallel out to 4.71 Å, and opposed in 2/3 of the Re–Re pairs at 5.92 Å and in half at 7.45 Å. The spins form alternating (110) layers, 5.1 Å apart.", "This is the lowest state found from 11 collinear starts. The list's distances and energies, per Re, are from rougher runs with fewer k-points, on the structure relaxed from parallel spins. With the full k-points, and relaxed only where that promised a gain, this state lies 0.7 meV per Re below parallel spins. Relaxing this order promised next to no gain, so its structure is the one to which the parallel start relaxed. The list leaves out further states, from +0.2 up."]}}